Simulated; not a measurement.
{"property": "adsorption energy", "adsorbate": "AlCl3", "adsorbate_name": "aluminium trichloride", "adsorbate_formula": "AlCl3", "surface": "TiN(111), with a full layer of O in the places of the next N", "series": ["Adsorption of the methylaluminium chlorides on TiN(111), with a full layer of O in the places of the next N, changing the number of Cl", "Adsorption of compounds of Al on TiN(111), with a full layer of O in the places of the next N, changing the ligands", "Adsorption of AlCl3 on TiN(111), changing how the surface is ended"], "definition": "The energy of the slab with one adsorbate, less those of the relaxed clean slab and the free adsorbate, so that a negative one means binding. It has no zero-point, thermal or spin–orbit term.", "method": "Plane-wave PAW DFT, with a dipole correction and Gaussian smearing of 0.2 eV, extrapolated to none. r²SCAN+rVV10 relaxed the slabs at a cutoff of 570 eV with a shifted 2×2 mesh, and their energies are single points with a shifted 3×3 mesh. rev-vdW-DF2 and vdW-DF2 each relaxed the lowest structure and its references again, with no search of its own (so a looser form may be lower in it) and with the slab scaled to its own lattice, at 510 eV (570 for vdW-DF2). The free adsorbate is in a box, at Γ with 0.01 eV of smearing. The DFT code's cutoffs are the middle of a smooth edge, and its single points have its search for lower electronic states. The slab's runs have no spin.", "slab": "The slab was cut from the bulk crystal, with 7 atomic layers, of which 4 are Ti. The lowest 3 are held at the bulk's places. A held layer of O covers its back. Its cell has 48 Ti, 36 N and 24 O, and one adsorbate on one side, which is 1.08 per nm².", "search": "The learned potential PET-MAD with D3 and another learned potential proposed poses from 208 starts and 48 further moves. DFT took a few steps in 6 trials, and went on to relax 2. The search was for the whole molecule, and didn't look for its reactions, whose products may lie much lower. Starts were put in contact, so a barrier may lie between the gas and a structure here.", "known_errors": "This sort of face wasn't checked against measurements. On others r²SCAN+rVV10 mostly bound small adsorbates too strongly, with mean errors of 23% for atoms, radicals and CO on bare metals, 31% for other molecules there and 41% on bare conducting compounds. Against the RPA on its own structures, on Cu, Ru, Mo and TiN, r²SCAN+rVV10 bound molecules more strongly by 0.42 eV on average (44%, in 38 cases), and atoms and radicals by 0.45 eV (12%, in 17). rev-vdW-DF2 did so by 21% and 13%. In 70 random cases, two searches that were at least as thorough as this one differed by over 0.05 eV in five (by up to 1.2 eV, or about 50%), and in a sixth only one of them found a minimum with the molecule whole. So a lower structure is missed in a few per cent or more. In 25 cases, 1.3 to 2 times the area moved the energy by 0.02 eV on average (1%), and 0.19 at most. On ten metallic faces two more held layers moved CO's and O's energies by 0.06 eV on average (2%), and by 0.13 at most.", "notes": ["The full, ordered layer is an idealised ending.", "The energies count from a single molecule, but its vapour can be largely dimers or larger clusters, from which it would bind less strongly."], "adsorption_energy_eV": {"r²SCAN+rVV10": -1.55, "rev-vdW-DF2": -1.33, "vdW-DF2": -1.89}, "agreement": "The 3 functionals agree on the sign. They span 0.56 eV, or 36% of r²SCAN+rVV10's value.", "the_same_from_half_of_Al2Cl6_eV": {"r²SCAN+rVV10": -0.84, "rev-vdW-DF2": -0.69, "vdW-DF2": -1.4}, "in_r²SCAN+rVV10": {"geometry": {"about": "A bond here is a distance within 0.4 Å of the sum of two covalent radii, or 0.3 Å with H.", "binding": "1 of its Cl is bonded to 1 Ti of the surface; its Al is bonded to 1 O of the surface. Within the slab 3 Ti–N bonds opened.", "bonds_to_the_surface": {"adsorbate Cl (which had bonds to 1 Al) to surface Ti (which had 3 N and 3 O among its neighbours)": {"ang": [2.35], "bond_index_ICOBI": [0.59]}, "adsorbate Al (which had bonds to 3 Cl) to surface O (which had bonds to 3 Ti)": {"ang": [1.8], "bond_index_ICOBI": [0.56]}}, "height_of_its_lowest_Al_over_the_outermost_O_ang": 1.98, "its_most_changed_bonds_free_and_adsorbed_ang": {"Al–Cl": [[2.066, 2.374], [2.066, 2.088], [2.066, 2.088]]}, "angles_free_and_adsorbed_deg": {"at its bonded Al": [[120.0, 120.0, 120.0], [101.7, 101.9, 117.7]]}, "largest_move_in_the_slab_but_for_H_ang": {"Ti": 1.61}, "shortest_distance_to_its_periodic_images_ang": 7.46}, "parts_of_the_energy_eV": {"straining_the_slab": 2.07, "straining_the_adsorbate": 1.52, "joining_the_two_in_those_shapes": -5.14}, "rVV10's_term_within_the_whole_eV": -0.32, "bader_charges_e": {"net_on_the_adsorbate's_atoms": 0.17, "at_its_closest_bonds_before_and_after": {"adsorbate Cl (which had bonds to 1 Al)": [-0.81, -0.71], "surface Ti (which had 3 N and 3 O among its neighbours)": [2.09, 2.18], "adsorbate Al (which had bonds to 3 Cl)": [2.44, 2.49], "surface O (which had bonds to 3 Ti)": [-1.19, -1.51]}}, "dipole_of_the_free_adsorbate_debye": 0.0, "work_function_clean_and_covered_eV": [5.64, 5.62], "d_band_centre_of_the_clean_site_from_the_fermi_level_eV": {"Ti": 0.7}, "vibrations": {"about": "Harmonic and unscaled. The slab is fixed but for atoms bonded to the adsorbate (unless 6.5 or more times as heavy as their partner), so some modes are partly the slab's. The zero-point change is with all of it fixed. The adsorbed list has only modes with over 12% of their kinetic energy on the adsorbate, so it may lack the Al–O stretching against the surface, in which mostly the slab's lighter atom moves. Modes against the surface are rough, and those under 100 cm⁻¹ aren't listed.", "free_per_cm": [626, 624, 385, 200, 146, 145], "adsorbed_per_cm": [680, 590, 480, 431, 381, 363, 272, 230, 193, 158, 143, 112, 102], "change_of_zero_point_energy_on_adsorption_eV": 0.03}, "other_relaxed_structures": [{"binding": "Its Al is bonded to 1 O of the surface.", "closest_bonds": ["adsorbate Al (which had bonds to 3 Cl) to surface O (which had bonds to 3 Ti), 1.92 Å"], "energy_from_the_same_zero_eV": -1.14}], "structure": {"about": "In Å, from the slab's nearest atom, with z along the outward normal.", "cell_ang": [[10.347, 0.0, 0.0], [-5.174, 8.961, 0.0], [0.0, 0.0, 30.0]], "adsorbate": ["Al 0.01 0.00 1.80", "Cl 2.27 0.00 2.55", "Cl -0.71 -1.78 2.61", "Cl -0.70 1.79 2.61"], "nearest_atoms_of_the_slab": ["O 0.00 0.00 0.00", "Ti 3.35 0.00 0.46", "O 2.54 -1.50 -0.14", "O 2.54 1.50 -0.13", "O -0.05 3.00 -0.25", "O -0.05 -3.01 -0.24", "O -2.64 -1.51 -0.22", "O -2.63 1.51 -0.22", "Ti -1.82 0.01 -1.17", "Ti 0.84 -1.47 -1.27", "Ti 0.85 1.48 -1.26", "O 5.11 0.00 -0.02", "N 1.62 0.00 -2.44", "N 4.29 -1.54 -2.44", "N 4.29 1.54 -2.44"]}}, "as_the_other_functionals_relaxed_it": {"rev-vdW-DF2": {"lattice_longer_by_percent": 0.1, "bond_from_its_Cl_to_Ti_ang": 2.35}, "vdW-DF2": {"lattice_longer_by_percent": 2.5, "bond_from_its_Cl_to_Ti_ang": 2.39}}, "orbital_levels_from_the_vacuum_eV": {"about": "An empty level within 1.2 eV of the vacuum is left out.", "r²SCAN+rVV10": {"free_adsorbate": {"highest_filled": -8.32, "lowest_empty": -1.8}}}, "runs_below": "They are those on the slab with its adsorbate, and any that ran out of memory. The references' had like inputs, and are left out with their warnings. The first steps were stopped after six on purpose, which the DFT code can call a failure.", "run_times": ["relaxations with a learned potential, and not DFT (112 atoms): 24 s on one shared H100.", "search for poses with the learned potential PET-MAD-S 1.6.0 and D3 (112 atoms): 1,072 s on 16 vCPUs (AMD EPYC).", "r²SCAN+rVV10 first steps from several poses in the DFT code, 2 runs (112 atoms): 448 to 924 s each on 8 vCPUs (AMD EPYC).", "r²SCAN+rVV10 forces at displaced structures, for vibrations, in the DFT code (112 atoms): 3,166 s on 8 vCPUs (AMD EPYC).", "run in the DFT code that needed more memory, 2 runs: 558 to 686 s each on 8 vCPUs (AMD EPYC).", "r²SCAN+rVV10 single point (112 atoms): 472 s on 16 vCPUs (AMD EPYC).", "r²SCAN+rVV10 single point (112 atoms): 524 s on 8 vCPUs (AMD EPYC).", "rev-vdW-DF2 relaxation (112 atoms): 213 s on 8 vCPUs (AMD EPYC).", "rev-vdW-DF2 single point (112 atoms): 145 s on 8 vCPUs (AMD EPYC).", "vdW-DF2 relaxation (112 atoms): 247 s on 8 vCPUs (AMD EPYC).", "vdW-DF2 single point (112 atoms): 155 s on 8 vCPUs (AMD EPYC)."]}